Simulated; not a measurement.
{"formula": "CeRu2SiC", "space_group": "Cmcm", "property": "magnetic ground state among collinear orders", "method": {"name": "r²SCAN", "program": "dft", "known_error": "On compounds of Ce, Yb and the actinides in our tests, it told rightly whether a magnet has a net moment or is an antiferromagnet in 29 of 41, and gave moments to 30 of 43 that have no magnetic order."}, "notes": ["The moments are spins alone, and a site's is that within a sphere whose radius is about 0.4 of its atom's shortest bond.", "r²SCAN leaves the 4f electron of trivalent Ce at the Fermi level, which can make an insulator a metal. A partly filled 4f shell has several states in r²SCAN, and a calculation can end in one that is up to 0.1 eV per atom above the lowest.", "r²SCAN can give a metal moments that are too large, or that the real one lacks, and can choose the wrong order.", "The moment on Ce is the spin alone, without the orbital moment, which opposes the spin and is usually larger."], "caution": "Some of these results are doubtful; see the notes after them.", "structure": {"cell": {"a": 3.921, "b": 11.129, "c": 7.104}, "sites": [["Ce", "4c", 0, 0.4471, 0.25], ["Ru", "8f", 0, 0.1641, 0.0575], ["Si", "4c", 0, 0.7272, 0.25], ["C", "4a", 0, 0, 0]], "relaxed_in": "r²SCAN", "starting_structure": "a calculated one, made by putting other elements into a structure from the Materials Project or the Crystallography Open Database and relaxing it with the learned potential PET-OMat"}, "values": {"magnetic_order": "antiferromagnetic", "kind_of_order_is_decided_in_this_method": false, "net_moment_μB_per_formula_unit": 0.0, "site_moments_μB": {"Ce": [0.61, -0.61]}, "list_of_orders": [{"order": "the ground state's order (spins opposed in all of the Ce–Ce pairs at 3.74 Å, all at 3.92 Å and half at 5.90 Å)", "energy_meV_per_magnetic_atom": -4.2}, {"order": "spins opposed in none of the Ce–Ce pairs at 3.74 Å, none at 3.92 Å and all at 5.90 Å", "energy_meV_per_magnetic_atom": -4.0}, {"order": "spins opposed in all of the Ce–Ce pairs at 3.74 Å, none at 3.92 Å and none at 5.90 Å", "energy_meV_per_magnetic_atom": -0.5}, {"order": "spins opposed in all of the Ce–Ce pairs at 3.74 Å, none at 3.92 Å and all at 5.90 Å", "energy_meV_per_magnetic_atom": -0.2}, {"order": "parallel spins", "energy_meV_per_magnetic_atom": 0}]}, "ground_state": {"method": "r²SCAN", "program": "dft", "energy_above_hull_meV_per_atom": 0}, "notes_on_the_results": {"notes": ["By their coarse meshes of k-points, the list's energies can be several meV off.", "The magnetic order is undecided, since the lowest states are too close to rank with confidence. One of them has a net moment of 0.6 μB per formula unit, and the values are for another. Spins are opposed in all of the Ce–Ce pairs at 3.74 Å and in all at 3.92 Å. The spins form alternating (112) layers, 2.6 Å apart.", "This is the lowest state found from ten collinear starts. The list's distances and energies, per Ce, are from rougher runs with fewer k-points, on the structure relaxed from parallel spins. With the full k-points, and relaxed only where that promised a gain, this state lies 3.1 meV per Ce below parallel spins. Relaxing this order promised next to no gain, so its structure is the one to which the parallel start relaxed. The list leaves out further states, from +0.1 up."]}}